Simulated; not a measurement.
{"formula": "Ca3Fe2Zr2SiO12", "space_group": "I4_1/acd", "property": "magnetic ground state among collinear orders", "method": {"name": "r²SCAN+U (U = 2.5 eV on Fe)", "program": "dft", "known_error": "On oxides and halides with a U in our tests, it told rightly whether a magnet has a net moment or is an antiferromagnet in 158 of 184, missed measured ordered moments by 0.3 μB on average, and gave an order to 10 of 11 that really have none. Its competing phases and elements may have used any of our builds. Put on one zero, their energies agreed within 0.13 meV per atom in nine of ten, but about one magnetic run in fifty ended in another state."}, "notes": ["The moments are spins alone, and a site's is that within a sphere whose radius is about 0.4 of its atom's shortest bond.", "A label such as O1 counts that element's sites, in the structure's order.", "In our tests on oxides, the gap in r²SCAN with a U missed measured ones by 0.5 eV on average, and was about as often too wide as too narrow."], "caution": "Some of these results are doubtful; see the notes after them.", "structure": {"origin_choice": 2, "cell": {"a": 12.705, "c": 12.468}, "sites": [["Ca", "8b", 0, 0.25, 0.125], ["Ca", "16e", 0.1243, 0, 0.25], ["Fe", "16e", 0.3742, 0, 0.25], ["Zr", "16c", 0, 0, 0], ["Si", "8a", 0, 0.25, 0.375], ["O", "32g", 0.028, 0.0587, 0.6529], ["O", "32g", 0.0433, 0.1572, 0.9553], ["O", "32g", 0.1519, 0.0259, 0.4474]], "relaxed_in": "r²SCAN+U (U = 2.5 eV on Fe)", "starting_structure": "a calculated one from the Materials Project"}, "values": {"magnetic_order": "antiferromagnetic", "kind_of_order_is_decided_in_this_method": true, "net_moment_μB_per_formula_unit": 0.0, "site_moments_μB": {"Fe": [3.78, -3.78], "O1": [0.14, -0.14], "O3": [0.14, -0.14]}, "list_of_orders": [{"order": "the ground state's order (spins opposed in none of the Fe–Fe pairs at 3.83 Å, all at 5.92 Å and all at 6.35 Å)", "energy_meV_per_magnetic_atom": -13.9}, {"order": "spins opposed in 1/4 of the Fe–Fe pairs at 3.83 Å, 3/4 at 5.92 Å and 3/4 at 6.35 Å", "energy_meV_per_magnetic_atom": -11.0}, {"order": "spins opposed in half of the Fe–Fe pairs at 3.83 Å, half at 5.92 Å and half at 6.35 Å", "energy_meV_per_magnetic_atom": -10.9}, {"order": "spins opposed in half of the Fe–Fe pairs at 3.83 Å, half at 5.92 Å and none at 6.35 Å", "energy_meV_per_magnetic_atom": -10.9}, {"order": "spins opposed in all of the Fe–Fe pairs at 3.83 Å, all at 5.92 Å and none at 6.35 Å", "energy_meV_per_magnetic_atom": -10.1}, {"order": "parallel spins", "energy_meV_per_magnetic_atom": 0}]}, "ground_state": {"method": "r²SCAN+U", "program": "dft", "energy_above_hull_meV_per_atom": 0}, "notes_on_the_results": {"notes": ["By their coarse meshes of k-points, the list's energies can be several meV off.", "Spins are parallel out to 3.83 Å, and opposed in all of the Fe–Fe pairs at 5.92 Å and in all at 6.35 Å. The spins form (110) layers 2.3 Å apart, two up and two down.", "This is the lowest state found from 27 collinear starts. The list's distances and energies, per Fe, are from rougher runs with fewer k-points, on the structure relaxed from parallel spins. With the full k-points, and relaxed only where that promised a gain, this state lies 13.9 meV per Fe below parallel spins. Relaxing this order promised next to no gain, so its structure is the one to which the parallel start relaxed. The list leaves out further states, from −10.2 up."]}}